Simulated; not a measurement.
{"formula": "La2MgZnTe5", "space_group": "Cmc2_1", "property": "point defect", "of": {"defect": "Gd on La's site", "site": ["La", "4a", 0, 0.1307, 0.3839]}, "method": {"name": "HSE06 supercell at one k-point, with the atoms held where r²SCAN+rVV10 left them after a search in PBEsol, and corrected for its size, with the 4f electrons of Gd held in the core, as many as Gd³⁺ has", "program": "VASP 6.6.1, with our DFT code for the band gap and the permittivities, and pydefect 0.10.1 for the correction", "known_error": "This sort of defect wasn't checked systematically, but donors' levels deeper than 0.1 eV were 0.3 eV from measured ones on average, and anion vacancies' 0.5 eV; any level at which the 4f shell of Gd gains or loses an electron is missing, and so is any charge that needs one."}, "notes": ["Charges from +2 to −2 were calculated, in a supercell of 54 atoms whose images lie 11.5 Å apart. There, at one mean-value k-point, away from Γ, VASP relaxed 16 defect structures with PBEsol, and then, with r²SCAN+rVV10, the best at each charge that the defect held. A relaxation stops, often at its first step in the second functional, once it is predicted to gain under 4 meV more in the first or 8 meV in the second, and that gain is counted. One that runs out of steps may have up to 50 meV left. The size correction (after Kumagai and Oba) uses a static permittivity of 19 to 20 by axis. Of two sites it is on the one that is lowest at a charge of 0, by 0.02 eV in PBEsol. Its other charges were started only there, and on another site its levels may differ.", "An electron that might trap itself beside it wasn't sought. Only the nearest neighbours are listed, so longer bonds may be left out.", "The remaining notes are on the crystal's structure and ground state.", "Without spin–orbit coupling, a narrow gap in r²SCAN+rVV10 of a compound of Sb, Te, Hg or Tl can be too wide as well as too narrow.", "With spin–orbit coupling a gap in r²SCAN+rVV10 is usually too narrow, so it needn't be nearer the real one than the gap without."], "caution": "Some of these results are doubtful; see the notes after them.", "structure": {"cell": {"a": 4.366, "b": 19.011, "c": 12.95}, "sites": [["La", "4a", 0, 0.1132, 0], ["La", "4a", 0, 0.1307, 0.3839], ["Mg", "4a", 0, 0.2025, 0.6738], ["Zn", "4a", 0, 0.4367, 0.2318], ["Te", "4a", 0, 0.0468, 0.6246], ["Te", "4a", 0, 0.2861, 0.0231], ["Te", "4a", 0, 0.3103, 0.3335], ["Te", "4a", 0, 0.3544, 0.688], ["Te", "4a", 0, 0.4977, 0.9078]], "relaxed_in": "r²SCAN+rVV10", "starting_structure": "a calculated one from the Alexandria database"}, "values": {"host_band_gap_eV": 1.37, "stable_charges": [0], "transition_levels": []}, "ground_state": {"method": "r²SCAN+rVV10", "program": "our DFT code", "energy_above_hull_meV_per_atom": 21, "magnetic_order": "none"}, "notes_on_the_results": {"notes": ["VASP then ran HSE06 on one of the defect's structures and on the perfect cell, with the atoms held. Those are the states that were stable in r²SCAN or might become so, and the hybrid hasn't tested any other charge. The valence-band top is the perfect cell's highest level, moved by r²SCAN's step from its k-point to the true top, and the gap of 1.4 eV is HSE06's by our DFT code. These values leave out spin–orbit coupling, which narrows the ground state's gap by 0.20 eV.", "The defect is neutral at every Fermi level, with no level found in the gap. No positive state was found to be stable in the gap. No negative state was found to be stable in the gap.", "Counting from the valence-band top, the study from r²SCAN+rVV10's energies, in the same gap, has no level in the gap.", "At a charge of 0, it has 8 Te at 3.15 to 3.45 Å, where La had 8 Te at 3.24 to 3.50 Å.", "The 4f electrons of Gd are held in the core, so any band edge, level or trapping that they would bring is left out. Much of the conduction-band bottom lies on La, whose 4f levels r²SCAN+rVV10 misplaces, so the defect's levels are less sure than usual."]}, "run_times": {"this_property": ["Our DFT code, r²SCAN single point, 2 runs (18 atoms): 21 s (20 k-points) and 51 s (80 k-points) on 4 vCPUs (AMD EPYC).", "Our DFT code, r²SCAN single point with band energies (18 atoms, 20 k-points, bands at 48 k-points): 22 s on 16 vCPUs (AMD EPYC).", "Our DFT code, r²SCAN single point with band energies, 2 runs (18 atoms): 28 s (60 k-points, bands at 4 k-points) and 34 s (20 k-points, bands at 16 k-points) on 4 vCPUs (AMD EPYC).", "Our DFT code, HSE06 single point with band energies (18 atoms, 48 k-points, bands at 1 k-point): 13 min on 32 vCPUs (AMD EPYC).", "Our DFT code, r²SCAN DFPT Γ-point phonons, permittivity and Born charges with their ground state (18 atoms, 81 k-points, further k-points of its own for the field's response): 5.0 min on 16 vCPUs (AMD EPYC).", "pydefect, finite-size charge corrections, 12 runs: 2 s each on 4 vCPUs (Intel Xeon), summing to 24 s.", "Its runs, timed or not, include those on the perfect crystal, and the semilocal search for the defect's structures."]}}